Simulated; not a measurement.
{"formula": "TiCo2Ga5", "space_group": "I4/mmm", "property": "optical response and colour of a metal", "method": {"name": "r²SCAN", "program": "dft", "known_error": "In our tests on 21 metals, its reflectance near 633 nm missed the measured one by 4 percentage points in the median, but by 19 to 28 in copper, TiN and AuAl₂, and in an earlier test by 38 in VN."}, "notes": ["The spectrum is that of independent particles, without local fields or spin–orbit coupling. The free electrons' damping isn't calculated, but taken as 0.1 eV. The transitions between bands are smeared by 0.1 eV, and their lifetimes, which would smooth peaks and dips, are left out.", "A reflectance is a flat surface's at normal incidence, and the colour is that of its mirror reflection in daylight. They and ε are means over polarisations. The film is free-standing and has that mean ε, and the sunlight is AM1.5G. The sphere is far smaller than the wavelength, and a value for a range is a mean over photon energy.", "These are the figures of the magnetic order that is given, and can change much with that order. The plasma energy and colour can be far off if the moments are false.", "The lowest plasmon is taken as the first energy at which ε₁ rises through zero with an ε₂ under 2, or under 5 if that zero is sharp. The strongest peak of energy loss can lie far higher. Over 8 eV ε₁ often grazes zero, so the plasmon can be many eV wide, and another zero could have counted. Its energy hasn't been tested against measurement.", "The remaining notes are on the crystal's structure and ground state.", "r²SCAN puts the magnetic metals Cr, Fe and Co too low in energy beside many of their compounds, so one that has been made can seem unstable, most of all where that element is among its competing phases."], "caution": "The crystal's structure or ground state is in some doubt; see the notes after the results.", "structure": {"cell": {"a": 3.859, "c": 14.589}, "sites": [["Ti", "2a", 0, 0, 0], ["Co", "4e", 0, 0, 0.2397], ["Ga", "2b", 0, 0, 0.5], ["Ga", "8g", 0, 0.5, 0.1447]], "relaxed_in": "r²SCAN", "starting_structure": "a guess, made by putting other elements into a known structure and scaling its cell"}, "values": {"unscreened_plasma_energy_of_free_electrons_eV": 3.0, "least_unscreened_plasma_energy_over_polarisations_eV": 2.43, "polarisation_of_plasmon_and_onset": "across c", "lowest_plasmon_eV": 15.96, "interband_onset_eV": null, "reflectance_percent": {"450 nm": 50, "550 nm": 56, "633 nm": 55, "650 nm": 54}, "permittivity_at_633_nm": {"ε1": 9.5, "ε2": 28}, "interband_ε2": {"0.5 eV": 34, "0.75 eV": 33, "1 eV": 32, "1.25 eV": 24, "1.5 eV": 26, "2 eV": 28, "3 eV": 15, "5 eV": 15}, "colour_CIELAB": {"L*": 79, "a*": -2, "b*": 5, "C*": 5}, "sunlight_absorbed_by_an_opaque_piece_percent": 46, "daylight_through_a_10_nm_film_percent": 17, "width_of_hyperbolic_range_eV": 0.0, "absorption_of_a_small_sphere_in_water_um2_per_um3": {"400 to 700 nm": 12, "700 to 1350 nm": 4.0}, "mean_interband_ε2_from_800_to_2500_nm": 30}, "ground_state": {"method": "r²SCAN", "program": "dft", "energy_above_hull_meV_per_atom": 46, "magnetic_order": "ferromagnetic", "kind_of_order_is_decided_in_this_method": false}, "notes_on_the_results": {"notes": ["The free electrons' plasma energy is 3.00 eV (3.3 across c and 2.4 along c). The plasmon is given for light polarised across c, where the crystal conducts best. That polarisation's ε₁ first rises through zero at 0.49 eV, but with an ε₂ of 37 that is too damped to count as a plasmon. The lowest zero that is sharp, or has little loss, is the plasmon at 15.96 eV.", "Up to 8 eV, the mean ε₂ of the transitions between bands has a local peak of 36 at 0.6 eV. For light polarised across c, the ε₂ of the transitions between bands is already over 1 at 0.3 eV, the lowest energy that is looked at, so no onset is given. A clear window, in which it stays under 1 just above the plasmon, is looked for only where the plasmon lies under 5 eV.", "At 633 nm, depending on the polarisation, it reflects 52% across c and 60% along c, a contrast of 8 points.", "The absorption of a small sphere of it in water has no strong, clear peak between 0.5 and 5 eV, but rises to 34 μm² per μm³ by 5 eV. The sphere's plasmon needs ε₁ near −3.5 and a small ε₂.", "From 2.18 eV to 4.08 eV, ε₁ is negative for one polarisation and positive for another, and that is the widest of several such stretches. But to count as hyperbolic it has to be larger in size than ε₂ in both, and no such range is 0.05 eV wide. Within that stretch it comes nearest at 2.92 eV, where ε is 4.1 + 14i across c and −4.1 + 20i along c.", "The remaining notes are on the crystal's structure and ground state.", "The magnetic order is undecided, since the lowest states are too close to rank with confidence. DFT often gives a metal weak moments that the real one lacks, so this one's may not be real."]}, "run_times": {"this_property": ["r²SCAN single point with independent-particle optics (8 atoms, 800 k-points, 400-point k-mesh for the optics, 107 bands, k·p interpolation between the k-points, spin-polarised): 2.5 min on 4 vCPUs (AMD EPYC)."]}}